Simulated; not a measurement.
{"formula": "Li2MgSiSe4", "space_group": "Pmn2_1", "property": "effective masses", "method": {"name": "r²SCAN without spin–orbit coupling or phonons, as the bare bands' conductivity masses, averaged over each edge's carriers at 300 K", "program": "The DFT code and BoltzTraP2 26.3.1", "known_error": "In our tests against HSE06 with spin–orbit coupling, r²SCAN's mean masses were 8% off for the electrons of 12 semiconductors and 13% off for the holes of nine, which were mostly too light."}, "notes": ["A carrier's mass is the harmonic mean over directions.", "The distance to the next band is the least at one k-point, among the states within 0.1 eV of the edge.", "The remaining notes are on the crystal's structure and ground state.", "The gap in r²SCAN is typically 20 to 30% too narrow, by our tests."], "values": {"electron_mass_mₑ": 0.49, "electron_masses_by_direction_mₑ": {"along a": 0.3, "along c": 0.59, "along b": 0.86}, "electron_density_of_states_mass_mₑ": 0.73, "effective_density_of_conduction_states_at_300_K_per_cm3": 1.6e+19, "conduction_bottom_at": "Γ", "distance_to_the_next_conduction_band_eV": 0.07, "hole_mass_mₑ": 1.4, "hole_masses_by_direction_mₑ": {"along a": 0.57, "along c": 3.4, "along b": 31}, "hole_density_of_states_mass_mₑ": 3.4, "effective_density_of_valence_states_at_300_K_per_cm3": 1.6e+20, "valence_top_at": "Γ", "distance_to_the_next_valence_band_eV": 0.05}, "structure": {"cell": {"a": 7.969, "b": 7.171, "c": 6.613}, "sites": [["Li", "4b", 0.2445, 0.1715, 0], ["Mg", "2a", 0, 0.3557, 0.495], ["Si", "2a", 0, 0.6724, 1.0002], ["Se", "2a", 0, 0.373, 0.8878], ["Se", "2a", 0, 0.6841, 0.3444], ["Se", "4b", 0.2311, 0.8287, 0.8854]], "relaxed_in": "r²SCAN", "starting_structure": "a calculated one from the Alexandria database"}, "ground_state": {"method": "r²SCAN", "program": "dft", "energy_above_hull_meV_per_atom": 0, "magnetic_order": "none"}, "run_times": {"this_property": ["r²SCAN single point with band energies, 6 runs (16 atoms, 36 k-points): from 17 s (bands at 246 k-points) to 69 s (bands at 320 k-points) on 16 vCPUs, summing to 3.7 min.", "r²SCAN single point with band energies (16 atoms, 36 k-points, bands at 1 k-point): 23 s on 4 vCPUs (Intel Xeon).", "BoltzTraP2, band interpolation and Boltzmann transport (16 atoms, 8 bands, 591 irreducible k-points): 19 s on 4 vCPUs (AMD EPYC).", "Together these used 62 vCPU-minutes."]}}